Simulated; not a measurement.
{"formula": "Ni6AuZn2", "space_group": "C2/m", "property": "electric field gradients and quadrupole couplings", "method": {"name": "r²SCAN", "program": "our DFT code", "known_error": "These runs use our DFT code's usual PAW data, as the ground state did."}, "notes": ["The gradients are for atoms at rest. Vzz is the tensor's principal value of largest size. A coupling is the size of eQVzz/h, for the isotope's tabulated quadrupole moment Q (Stone, IAEA, INDC(NDS)-0833, 2021). A site's number counts its element's sites in the structure's order.", "Spin–orbit coupling is left out, which can move the gradients at and beside Au. In our tests it moved some heavy elements' by next to nothing, and Bi's in Bi₂Se₃ by over half.", "The gradients are those of the magnetic state, whose order, uneven filling of the orbitals or slight distortion can give a site a gradient or an asymmetry that the structure's symmetry forbids. Where it makes a site's atoms differ, the largest is given. An NQR line leaves out the hyperfine field of that order, which would split it.", "The remaining notes are on the crystal's structure and ground state.", "r²SCAN can give a metal moments that are too large, or that the real one lacks, and can choose the wrong order."], "caution": "Some of these results are doubtful; see the notes after them.", "structure": {"cell": {"a": 7.988, "b": 3.627, "c": 7.69, "beta": 107.66}, "sites": [["Ni", "4i", 0.0057, 0, 0.3466], ["Ni", "4i", 0.3389, 0, 0.1283], ["Ni", "4i", 0.3396, 0, 0.4493], ["Au", "2a", 0, 0, 0], ["Zn", "4i", 0.3219, 0, 0.765]], "relaxed_in": "r²SCAN", "starting_structure": "a calculated one from the Alexandria database"}, "values": {"sites": {"Ni1": {"Vzz_1e21_V_per_m2": -0.67, "asymmetry": 0.74, "isotope": "61Ni", "quadrupole_coupling_size_MHz": 2.64, "highest_NQR_line_MHz": 1.44}, "Ni2": {"Vzz_1e21_V_per_m2": -2.23, "asymmetry": 0.48, "isotope": "61Ni", "quadrupole_coupling_size_MHz": 8.72, "highest_NQR_line_MHz": 4.52}, "Ni3": {"Vzz_1e21_V_per_m2": -2.22, "asymmetry": 0.17, "isotope": "61Ni", "quadrupole_coupling_size_MHz": 8.68, "highest_NQR_line_MHz": 4.36}, "Au": {"Vzz_1e21_V_per_m2": -8.09, "asymmetry": 0.49, "Vzz_axis": "at 43° to its shortest bond (to Ni)", "isotope": "197Au", "quadrupole_coupling_size_MHz": 107, "highest_NQR_line_MHz": 55.7}, "Zn": {"Vzz_1e21_V_per_m2": 0.75, "asymmetry": 0.43, "isotope": "67Zn", "quadrupole_coupling_size_MHz": 2.23, "highest_NQR_line_MHz": 0.645}}}, "ground_state": {"method": "r²SCAN", "program": "our DFT code", "energy_above_hull_meV_per_atom": 57, "magnetic_order": "ferromagnetic", "kind_of_order_is_decided_in_this_method": false}, "notes_on_the_results": {"notes": ["By Löwdin's projections in our DFT code, Au's d orbitals hold 9.70 electrons, and dxy + dx²−y² − (dxz + dyz)/2 − dz² is +0.01, with z along the axis of Vzz. These counts move charge from anions to cations, so they compare only between sites with like neighbours, and to about 0.03 electron. A positive imbalance makes Vzz more positive, but uneven p orbitals, which aren't counted, often outweigh it.", "The gradient at Au is less sure than the known error says. Those of linear gold(I) were 11 to 38% too small, and those of square-planar gold(III) up to 1.9 mm/s off, most of all where the measured one is near zero.", "The gradient at Ni1, Ni2 and Ni3 is less sure than the known error says. In our repeats of gradients over 0.3 × 10²¹ V/m² that passed our other checks, our DFT code's and VASP's sizes differed by over a quarter at 17 of 48 sites of Ni, against 4% of the sites of most other elements.", "At Ni1, Ni2, Ni3 and Zn, a coarser mesh of k-points may change the gradient by up to a quarter, or by 0.04 × 10²¹ V/m² where it is small.", "The remaining notes are on the crystal's structure and ground state.", "The magnetic order is undecided, since the lowest states are too close to rank with confidence."]}, "run_times": {"this_property": ["Our DFT code, r²SCAN single point with electric field gradients (9 atoms, 4,356 k-points, spin-polarised): 4.8 min on 16 vCPUs (Intel Xeon).", "Our DFT code, r²SCAN single point with electric field gradients on a coarser k-mesh as a check (9 atoms, 1,944 k-points, spin-polarised): 64 s on 16 vCPUs (Intel Xeon).", "Our DFT code, r²SCAN single point (9 atoms, 1,080 k-points, spin-polarised): 58 s on 16 vCPUs (AMD EPYC).", "Together these used 1.8 vCPU-hours."]}}